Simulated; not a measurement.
{"formula": "SrBiBSe4", "space_group": "C2/m", "property": "spin–orbit splittings at the band edges", "method": {"name": "r²SCAN with spin–orbit coupling", "program": "dft", "known_error": "In our tests on 11 semiconductors with no atom heavier than tellurium, r²SCAN's split-off energies were typically 5% under the measured ones (in Carrier and Wei, arXiv:cond-mat/0403409), while its gaps are usually too narrow, and its spin splittings have had only one test against measurement (Sakano et al., arXiv:1205.3005)."}, "notes": ["The bands, and so the gap, were made self-consistent with spin–orbit coupling, with no atom moved.", "The crystal has an inversion, which with time reversal keeps every level twofold, so no band's spins are split.", "Coordinates of k are in the reciprocal axes of the conventional cell.", "The remaining notes are on the crystal's structure and ground state.", "Without spin–orbit coupling, the gap in r²SCAN+rVV10 of a compound of Pb, Bi or Po can be far wider than the real one, as it is in PbTe and Bi₂Te₃.", "With spin–orbit coupling a gap in r²SCAN+rVV10 is usually too narrow, so it needn't be nearer the real one than the gap without."], "structure": {"cell": {"a": 14.789, "b": 6.506, "c": 7.925, "beta": 102.87}, "sites": [["Sr", "4i", 0.1856, 0, 0.1725], ["Bi", "4i", 0.4595, 0, 0.2438], ["B", "4i", 0.1053, 0, 0.6549], ["Se", "4i", 0.03, 0, 0.8238], ["Se", "4i", 0.3375, 0, 0.9397], ["Se", "8j", 0.1428, 0.2561, 0.5686]], "relaxed_in": "r²SCAN+rVV10", "starting_structure": "a calculated one from the Open Quantum Materials Database"}, "values": {"r²SCAN_gap_without_the_coupling_eV": 1.41, "r²SCAN_gap_with_the_coupling_eV": 1.15, "valence_top_at": "zone-boundary point k = (1, 0, 0)", "conduction_bottom_at": "near k = (0.63, 0.49, −0.34)", "valence_spin_splitting_meV": 0, "valence_spin_splitting_coefficient_α_eV_Å": 0, "conduction_spin_splitting_meV": 0, "conduction_spin_splitting_coefficient_α_eV_Å": 0}, "ground_state": {"method": "r²SCAN+rVV10", "program": "dft", "energy_above_hull_meV_per_atom": 61, "magnetic_order": "none"}, "notes_on_the_results": {"notes": ["Without the coupling, neither edge is a threefold level that lies clear of the other bands, so no split-off energy is given."]}, "run_times": {"this_property": ["r²SCAN single point, 2 runs (14 atoms): 14 s (30 k-points) and 24 s (96 k-points) on 4 vCPUs (AMD EPYC).", "r²SCAN single point with band energies, 2 runs (14 atoms, 30 k-points): 11 s (bands at 57 k-points) and 14 s (bands at 79 k-points) on 16 vCPUs (AMD EPYC).", "r²SCAN+SOC single point with band energies (14 atoms, 30 k-points, with a search for the band edges over many further k-points): 19 s on 16 vCPUs (AMD EPYC).", "Together these used 14 vCPU-minutes."]}}